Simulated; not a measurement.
{"formula": "UNiSn", "space_group": "F-43m", "property": "relaxed structure and formation energy", "method": {"name": "r²SCAN", "program": "dft", "known_error": "On compounds of Pa to Cm in our tests, with or without rVV10, it missed over 50 measured formation enthalpies by 0.07 to 0.08 eV per atom and 147 volumes by 2.2% on average."}, "notes": ["A learned potential took the relaxation's first steps, and DFT finished it. No distortion of lower symmetry was looked for, except any that an order of spins or orbitals brings, so the crystal may be unstable against one.", "The hull is built from a list of measured and predicted phases of these elements, in the same method. Most of those were relaxed by a learned potential and then loosely by DFT, which in a few left the potential's cell as it was.", "In our tests the cohesive energies of 22 transition metals missed by 0.4 eV per atom on average, and a compound carries its elements' errors in proportion.", "In our tests the cohesive energies of Th to Cm missed by up to 1 eV per atom.", "r²SCAN puts grey tin, the reference for Sn, about 0.1 eV per atom too far below white tin, the metal (against the real difference in Mehl et al., arXiv:2010.07168). So a metal's formation energy can be about 0.1 eV too high for each Sn atom, as our fit to measured intermetallics also finds, with a wide scatter. That changes its energy above the hull only where elemental Sn is a competing phase.", "A partly filled 5f shell has several states in r²SCAN, and a calculation can end in one that is up to 0.1 eV per atom above the lowest, with another gap and another ranking of the magnetic orders. In our tests, r²SCAN's volumes for metals with moments on uranium ran from 4% too small to 7% too large.", "The moments on uranium are the spins alone, without the orbital moment, which opposes the spin and is usually as large or larger. The real moments on uranium, and their order, may be quite different, and in many such metals they vanish.", "Uranium has no stable isotope, so this crystal is radioactive.", "r²SCAN can give a metal moments that are too large, or that the real one lacks, and can choose the wrong order."], "caution": "Some of these results are doubtful; see the notes after them.", "values": {"formation_energy_eV_per_atom": -0.366, "energy_above_hull_meV_per_atom": 0, "cohesive_energy_eV_per_atom": 4.83, "band_gap_eV": 0.0, "states_at_fermi_level_per_eV_per_atom": 0.17, "unenhanced_sommerfeld_coefficient_mJ_per_K2_per_mol_of_atoms": 0.4, "density_g_per_cm3": 10.5, "volume_Å3_per_atom": 21.9, "magnetic_order": "antiferromagnetic", "kind_of_order_is_decided_in_this_method": true, "net_moment_μB_per_formula_unit": 0.0, "formation_energy_with_spin_orbit_eV_per_atom": -0.387, "band_gap_with_spin_orbit_eV": 0.0, "states_at_fermi_level_with_spin_orbit_per_eV_per_atom": null, "dimensions_of_bonding": 3, "is_polar": false, "nearest_neighbours_Å": {"Ni–Sn": 2.77, "U–Ni": 2.77}, "neighbours": {"U": "4 Ni at 2.77 Å and 6 Sn at 3.20 Å", "Ni": "4 U at 2.77 Å and 4 Sn at 2.77 Å", "Sn": "4 Ni at 2.77 Å and 6 U at 3.20 Å"}, "lowest_mixture_of_other_formulas": [{"formula": "U3Ni3Sn4", "space_group": "I-43d", "share_of_atoms": 0.833, "formation_energy_eV_per_atom": -0.355, "structure_is_from": "the Materials Project"}, {"formula": "UNi", "space_group": "Fd-3m", "share_of_atoms": 0.167, "formation_energy_eV_per_atom": -0.295, "structure_is_from": "Alexandria"}], "energy_above_that_mixture_meV_per_atom": -22}, "measured": ["Measured at an unlisted temperature: a = 6.385 Å (Palstra et al., Journal of Magnetism and Magnetic Materials 67, 331, 1987; COD 1522659). The relaxed volume is 0.9% larger.", "The measured magnetic order of its U atoms is antiferromagnetic, of type I, with alternating ferromagnetic (001) planes, by neutron diffraction, at low temperature (quoted by Barla et al., Physical Review B, 2005).", "The measured ordered moment of its U atoms is about 1.55 μB, by neutron diffraction (quoted by Barla et al., Physical Review B, 2005). In U the orbital moment opposes the spin and is often the larger, so the measured moment can't be compared with a calculated spin, and any nearness of the two is chance.", "The measured Néel temperature of its U atoms is about 43 K (quoted by Barla et al., Physical Review B, 2005).", "A real order can be non-collinear, or repeat over a longer distance than any of the few arrangements that are calculated.", "An ordered moment that is measured by neutrons includes the orbital part, and in an antiferromagnet is lowered by zero-point fluctuations of the spins, while a calculated one is the spin within a sphere.", "Measured: Sommerfeld coefficient 6.33 mJ/(K²·mol of atoms) (cubic, 5f contribution, ThNiSn specific heat subtracted; antiferromagnetic phase).", "Measured: band gap 0.12 eV (activated electrical resistivity).", "Measured: band gap 0.06 eV (activated electrical resistivity).", "Measured: volume 21.69 Å³/atom (diffraction).", "Measured: volume 21.74 Å³/atom (diffraction).", "Measured: volume 21.92 Å³/atom (diffraction)."], "structure": {"cell": {"a": 6.405}, "sites": [["U", "4a", 0, 0, 0], ["Ni", "4c", 0.25, 0.25, 0.25], ["Sn", "4b", 0.5, 0.5, 0.5]], "relaxed_in": "r²SCAN", "before_relaxation": {"source": "a measured one from the Crystallography Open Database", "space_group": "F-43m", "cell": {"a": 6.385}, "sites": [["U", "4a", 0, 0, 0], ["Ni", "4c", 0.25, 0.25, 0.25], ["Sn", "4b", 0.5, 0.5, 0.5]]}}, "notes_on_the_results": {"notes": ["The values with spin–orbit coupling rest on a further run, with no atom moved and the spins started along c. All the others leave it out. With Pa to Cm we haven't tested the coupling's effect on the formation energy against measurement, and it can differ much between functionals and between programs. The states vary steeply with energy near the Fermi level, so their average can be far from the density at that level itself.", "The states at the Fermi level are averaged over about 0.1 eV. Its bands overlap so little that this average may be what gives it most of them, so they and the Sommerfeld coefficient are only rough.", "The formation energy is relative to α-U, ferromagnetic fcc Ni and grey Sn.", "Another structure of this formula, one built by analogy with a form of UNiGe, in space group Pnma, lies 46 meV per atom above the crystal.", "Not all of this formula's structures in our list were calculated, and another may lie nearer to the crystal in energy than the one that is 46 meV per atom higher.", "The relaxed crystal is itself among the listed phases, one from the Materials Project, and the Materials Project or the COD lists a sample in its space group.", "In its magnetic order, a distortion strains the crystal by up to 0.3%, which is averaged out in the structure that is given.", "Any gap is under 0.05 eV, as the valence and conduction bands touch or nearly do. They are at most 0.04 eV apart. DFT can miss strong correlation in the 5f bands of uranium, so the real states at the Fermi level may be quite different.", "With spin–orbit coupling it has no gap, as the valence and conduction bands overlap by at least 0.05 eV."]}, "run_times": {"relaxation_and_ground_state": ["r²SCAN single point, 10 runs: from 6 s (3 atoms, 9×9×9 k-mesh, light settings) to 2.7 min (12 atoms, 216 k-points, spin-polarised, light settings) on 4 vCPUs (AMD EPYC), summing to 11 min.", "r²SCAN single point, 2 runs (12 atoms, 392 k-points, spin-polarised): 47 to 81 s each on 16 vCPUs (AMD EPYC).", "r²SCAN relaxation (3 atoms, 9×9×9 k-mesh, spin-polarised, 5 steps): 63 s on 4 vCPUs (AMD EPYC).", "r²SCAN relaxation, 4 runs (spin-polarised): from 29 s (3 atoms, 15×15×15 k-mesh, 2 steps) to 3.6 min (12 atoms, 392 k-points, 4 steps) on 16 vCPUs (AMD EPYC), summing to 6.2 min.", "r²SCAN single point with band energies, 3 runs (12 atoms, 392 k-points, spin-polarised): from 50 s (bands at 12 k-points) to 2.6 min (bands at 280 k-points) on 16 vCPUs (AMD EPYC), summing to 4.8 min.", "r²SCAN single point with density of states (12 atoms, 75 k-points, 600-point k-mesh for the density of states, spin-polarised): 26 s on 16 vCPUs (AMD EPYC).", "r²SCAN+SOC single point with density of states (12 atoms, 75 k-points, 600-point k-mesh for the density of states): 3.3 min on 16 vCPUs (AMD EPYC).", "r²SCAN+SOC single point with band energies (12 atoms, 75 k-points, bands at 10 k-points): 2.4 min on 16 vCPUs (AMD EPYC).", "Together these used 5.9 vCPU-hours."]}}